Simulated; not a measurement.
{"formula": "CdBeTe2", "space_group": "I-42d", "property": "lattice thermal conductivity", "of": {"temperature_K": 600}, "method": {"name": "the phonons' Boltzmann equation with three-phonon, four-phonon and isotope scattering, and wave-like tunnelling between branches, on forces from r²SCAN+rVV10", "program": "The DFT code, phono3py 4.13 and FourPhonon 1.3, with our own scripts for the force constants", "known_error": "In our test of r²SCAN near 300 K on 44 crystals that are bonded in three dimensions, it lay typically 13% above single crystals' measured values and 50% above polycrystals', and one in ten was off by a factor of 2."}, "notes": ["Cd and Be are ordered here on sites with like surroundings, over which a real sample may mix them at random. The conductivity is the ordered model's. Scattering by disorder is left out, so the disordered alloy's may be several times lower, above all where it mixes unlike masses.", "The conductivity is a mean over directions, for the perfect lattice as it is at 0 K, whether or not that survives to this temperature.", "The force constants were fitted to the forces in 140 randomly displaced supercells, with Born charges found by perturbation theory with r²SCAN.", "The strongest bonds set the cubic forces' share, which says little of a loosely held atom.", "The carriers' medians are weighted by the heat that each mode carries, and that of the free path needn't be the product of the other two. These medians follow whichever modes still carry the heat, so more scattering can raise them.", "Branches are counted from the lowest at each wavevector.", "The phonons' mesh has 1,210 wavevectors, and a listed mode's share of the heat is that of all its equivalent wavevectors together. The modes nearest Γ also stand for the longer waves that the mesh misses, so their shares, and those of the lowest frequencies, depend on the mesh. The four-phonon rates are sampled at random, so the lifetime and share of a mode that is scattered mostly that way can be far off.", "Tunnelling between branches is in the conductivity, and is left out of the shares of the heat and of the medians.", "The grains' walls are taken to scatter every phonon. The values by axis within one grain have the bulk crystal's tunnelling.", "Wavevectors q are in the reciprocal axes of the conventional cell.", "The values leave out spin–orbit coupling.", "The remaining notes are on the crystal's structure and ground state.", "The gap in r²SCAN+rVV10 is typically 20 to 30% too narrow, by our tests.", "With spin–orbit coupling a gap in r²SCAN+rVV10 is usually too narrow, so it needn't be nearer the real one than the gap without."], "values": {"conductivity_W_per_m_K": 2.8, "conductivity_by_axis_W_per_m_K": {"a": 3.0, "b": 3.0, "c": 2.6}, "isotopically_pure_conductivity_W_per_m_K": 2.9, "conductivity_in_100_nm_grains_W_per_m_K": 1.6, "conductivity_by_axis_within_one_100_nm_grain_W_per_m_K": {"a": 1.8, "b": 1.8, "c": 1.4}, "frequency_below_which_heat_is_carried_in_100_nm_grains_cm-1": {"50%": 40, "90%": 119}, "percent_of_heat_by_the_lowest_three_branches_in_100_nm_grains": 60, "lattice_thermal_diffusivity_mm2_per_s": 2.0, "isochoric_heat_capacity_MJ_per_m3_K": 1.45, "heat_carriers": {"median_free_path_nm": 67, "median_speed_km_per_s": 1.9, "median_lifetime_ps": 35, "percent_of_heat_capacity_that_carries_half_the_heat": 0.63}, "frequency_below_which_heat_is_carried_cm-1": {"50%": 28, "90%": 97}, "percent_of_heat_by_frequency_cm-1": {"0 to 20": 31, "20 to 40": 39, "40 to 60": 13, "60 to 80": 4, "80 to 100": 4, "100 to 120": 4, "120 to 140": 3, "over 140": 2}, "percent_of_heat_by_branch": {"1": 30, "2": 24, "3": 22, "4": 2, "5": 5, "6": 2, "7 to 24": 14}, "modes_that_carry_the_most_heat": [{"branch": 3, "at": "q = (1/11, 0, 0)", "equivalent_wavevectors": 4, "frequency_cm-1": 18, "speed_km_per_s": 3.6, "lifetime_ps": 100, "percent_of_heat": 5.2}, {"branch": 3, "at": "q = (1/11, 0, 1/5)", "equivalent_wavevectors": 8, "frequency_cm-1": 28, "speed_km_per_s": 3.6, "lifetime_ps": 48, "percent_of_heat": 4.5}, {"branch": 2, "at": "q = (1/11, 0, 0)", "equivalent_wavevectors": 4, "frequency_cm-1": 11, "speed_km_per_s": 2.2, "lifetime_ps": 210, "percent_of_heat": 4.0}, {"branch": 3, "at": "q = (0, 0, 1/5)", "equivalent_wavevectors": 2, "frequency_cm-1": 19, "speed_km_per_s": 3.3, "lifetime_ps": 150, "percent_of_heat": 3.8}, {"branch": 1, "at": "q = (1/11, 0, 0)", "equivalent_wavevectors": 4, "frequency_cm-1": 11, "speed_km_per_s": 2.2, "lifetime_ps": 180, "percent_of_heat": 3.5}, {"branch": 1, "at": "q = (1/11, 0, 1/5)", "equivalent_wavevectors": 8, "frequency_cm-1": 12, "speed_km_per_s": 1.6, "lifetime_ps": 160, "percent_of_heat": 2.9}, {"branch": 1, "at": "q = (1/11, 1/11, 0)", "equivalent_wavevectors": 4, "frequency_cm-1": 12, "speed_km_per_s": 1.7, "lifetime_ps": 240, "percent_of_heat": 2.4}, {"branch": 3, "at": "q = (1/11, 1/11, 0)", "equivalent_wavevectors": 4, "frequency_cm-1": 27, "speed_km_per_s": 3.7, "lifetime_ps": 47, "percent_of_heat": 2.2}], "heat_capacity_weighted_anharmonic_linewidth_percent_of_frequency": 2.2, "that_linewidth_without_four_phonon_scattering_percent": 1.2, "cubic_forces_at_classical_thermal_displacements_percent_of_harmonic": 29, "four_phonon_percent_of_heat_carrying_phonons_scattering": 22, "tunnelling_percent_of_conductivity": 4}, "structure": {"cell": {"a": 6.141, "c": 11.774}, "sites": [["Cd", "4a", 0, 0, 0], ["Be", "4b", 0, 0, 0.5], ["Te", "8d", 0.3002, 0.25, 0.125]], "relaxed_in": "r²SCAN+rVV10", "starting_structure": "a calculated one from the Alexandria database"}, "ground_state": {"method": "r²SCAN+rVV10", "program": "dft", "energy_above_hull_meV_per_atom": 18, "magnetic_order": "none"}, "notes_on_the_results": {"notes": ["The conductivity would be 33% higher without four-phonon scattering, and 1% lower in the relaxation-time approximation.", "Our own correction for the longest sound waves, which phono3py's mesh samples poorly, gives 14% of the conductivity.", "Tunnelling isn't calculated again for the mean values without four-phonon scattering, with one isotope of each element and in grains, but is held at 0.11 W/(m K).", "By the fitted force constants, the lowest optical mode at Γ is 48 cm⁻¹, moving the atoms mostly perpendicular to c, with 52% of its kinetic energy on Cd and 47% on Te; and the lowest mode of the waves that double the cell, at the zone-boundary point q = (0, 0, 1), is 39 cm⁻¹, moving the atoms mostly perpendicular to c, with 52% of its kinetic energy on Cd and 48% on Te. Under 40 cm⁻¹ the fit can be off by tens of cm⁻¹, and can hide a weak instability.", "A separate calculation of its harmonic spectrum, by frozen waves, found no imaginary mode at its own wavevectors."]}, "run_times": {"this_property": ["Drawing of randomly displaced supercells: 1 s on 4 vCPUs (AMD EPYC).", "r²SCAN+rVV10 single point, 128 runs: from 8 s (24 atoms, 12 k-points) to 26 s (40 atoms, 16 k-points) on 16 vCPUs, summing to 29 min.", "r²SCAN+rVV10 single point, 16 runs (24 atoms, 9 k-points): 18 to 25 s each on 4 vCPUs (AMD EPYC), summing to 5.8 min.", "r²SCAN DFPT permittivity and Born charges with their ground state (8 atoms, 75 k-points, further k-points of its own for the field's response): 21 s on 16 vCPUs (AMD EPYC).", "phono3py and FourPhonon, phonon Boltzmann transport with three-phonon scattering and randomly sampled four-phonon processes, after a fit of force constants to given forces (8 atoms, 1,210 three-phonon q-points): 3.3 min on 16 vCPUs (AMD EPYC).", "Together these used 9.2 vCPU-hours."]}}